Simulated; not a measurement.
{"fragment": "Ti(CH2)Cl3", "formula": "TiCH2Cl3", "face": "C54-TiSi₂(131)", "about": "Part of a network of reactions for the thermal atomic layer deposition of TiSi2 on itself. The slab was cut from the crystal at rev-vdW-DF2's lattice (a = 4.805, b = 8.267, c = 8.541 Å), and is 7.5 Å thick, with its lowest 50% of atoms held and Si and Ti outermost. In rev-vdW-DF2 its surface energy is 10% above that of the lowest face that was tried, (111), at chemical potentials midway between those of the film's equilibria with its two neighbouring solids. In rev-vdW-DF2's tests of this slab with Cl, CO and an adatom, a finer k-mesh than the energies' moved an energy of adsorption by up to 0.01 eV (0.8%), a wider cell (where the site was the same) by 0.008 eV (0.5%), and more held layers by 0.01 eV (0.7%), where the percentages are of those energies' mean size. By rev-vdW-DF2's static energies this ending would take up more Si even at the film's Si-poor limit, so a lone fragment here binds to a face that would probably be partly covered. The film is taken to be this form of the crystal, though it may grow in another, or be amorphous.", "method": "Plane-wave PAW DFT. rev-vdW-DF2 made the structures and vibrations, from starts that learned potentials proposed, and r²SCAN+rVV10, optB88-vdW and RPBE are single points on those structures. optB88-vdW is close kin to rev-vdW-DF2, so their agreement shows little, and RPBE has no dispersion, so it binds large fragments too weakly. A star marks what is adsorbed. Each fragment is alone in its cell on a clean face, where a film that grows is crowded and rough. Energies are electronic, with no zero-point energy unless they say so. The slab is Ti24Si48, with its lowest 36 atoms held, in a cell of 1.11 nm² by 25 Å, with a dipole correction. Its k-mesh is 2×2 shifted for structures and 3×3 shifted for energies, which are extrapolated from a Gaussian smearing of 0.2 eV. Each energy had a search for lower electronic states. rev-vdW-DF2's also tested for a magnet, and the other methods have spin only where it found one. Free molecules and solids were relaxed in rev-vdW-DF2 too, in cells and meshes of their own, and each method has one cutoff for them and the slab. Atoms count as bonded within 1.22 times the sum of their covalent radii plus 0.1 Å, and hollows of different stacking aren't told apart. Wavenumbers are with the slab held still, so by the reduced mass the stretch of a bond to one of its atoms is too low, by up to about half where that atom is much the lighter.", "search": "The learned potential PET-MAD relaxed 112 starts, which were made by docking it at random sites. It then tried 96 changes to the lowest. Another learned potential relaxed 144 more starts. DFT relaxed 5 of the proposed structures.", "known_errors": ["Against 9 binding energies of H, O and small molecules on Ru, Rh and Ir, derived from measurements, the mean absolute error was 0.33 eV (29% of the mean size) in rev-vdW-DF2, 0.49 (43%) in r²SCAN+rVV10, 0.33 (29%) in optB88-vdW and 0.29 (25%) in RPBE. In rev-vdW-DF2, all of them were too strong. RPBE's error is mostly that of NH₃ and two alkanes, which it binds too weakly or not at all. In rev-vdW-DF2, 7 differences between them of over 0.2 eV (0.61 on average) were 25% off, and 100% had the right sign. So rev-vdW-DF2 missed our pass mark (0.2 eV and 25%, with differences under 50% off and 85% right in sign). Trends between faces are barely tested. No measured case had a halogen, a precursor or a large ligand, or was on Mo or a compound.", "In all 26 whole reactions that were checked against tabulated enthalpies (of metal halides, carbonyls and RuO₄), all four methods put the way from the gaseous precursor to the film too far uphill, by a mean 1.6 to 1.9 eV a molecule (47% to 57% of the mean size). Their spread doesn't show this error, and how it's shared among the steps is unknown.", "A random 75 early fragments were searched again, about three times as hard and from another seed. In rev-vdW-DF2 that found a state over 0.1 eV lower (3% of a mean formation energy) in 6 of them, by at most 0.8 eV. The larger ones among them had had about 50 to 65 starts on PET-MAD, where later ones have 112."], "first_starts_that_became_something_else_on_PET-MAD": {"Ti(CH2)Cl2* + Cl*": 31, "TiCl3* + CH2*": 7, "Ti(CH2)Cl* + 2 Cl*": 1}, "formation_energy_eV": {"reaction": "Ti(solid) + CH4(g) + 3 HCl(g) → Ti(CH2)Cl3* + 2.5 H2(g)", "rev-vdW-DF2": -6.13, "r²SCAN+rVV10": -6.5, "optB88-vdW": -6.3, "RPBE": -4.25, "range": "2.25 eV, 39% of their mean size (0.37 eV without RPBE)", "signs": "agree"}, "in_rev-vdW-DF2": {"bonded": "Ti to 2 Si and 3 Ti; C to 1 Si and 2 Ti; Cl to 1 Ti (×3)", "bonds_to_the_slab_Å": {"Ti1–Si(s)": [2.47, 2.52], "Ti1–Ti(s)": [2.97, 3.03, 3.21], "C2–Si(s)": [1.84], "C2–Ti(s)": [2.44, 2.64], "Cl5–Ti(s)": [2.59], "Cl6–Ti(s)": [2.48], "Cl7–Ti(s)": [2.38]}, "own_bonds_Å": {"Ti1–C2": 2.37, "C2–H3": 1.1, "C2–H4": 1.11, "Ti1–Cl5": 2.36, "Ti1–Cl6": 2.4, "Ti1–Cl7": 2.49}, "bader_charge_e": -1.69, "bader_charges_e": {"Ti1": 1.47, "C2": -1.27, "H3": 0.07, "H4": -0.01, "Cl5": -0.64, "Cl6": -0.65, "Cl7": -0.66}, "work_function_eV": {"clean": 4.38, "with_it": 4.64}, "d_band_centre_of_the_bonded_atoms_when_clean_eV": 1.09, "largest_move_of_a_slab_atom_Å": 0.31, "wavenumbers_cm-1": "75 77 97 124 145 164 168 202 214 223 258 300 320 336 436 594 614 655 1340 2804 2989", "poses_and_their_eV_above_it_on_the_structures_mesh": [["Ti to 2 Si and 3 Ti; C to 1 Si and 2 Ti; Cl to 1 Ti (×3)", 0.0], ["Ti to 2 Si and 3 Ti; C to 1 Si and 2 Ti; H to 1 Ti; Cl to 1 Ti (×2)", 0.04], ["Ti to 3 Si and 2 Ti; C to 1 Si; Cl to 1 Ti (×2); Cl to 2 Ti", 0.63]], "structure_Å": "Ti1 0.00 0.00 1.59; C2 -0.81 -2.21 1.29; H3 -0.29 -2.80 2.05; H4 -1.90 -2.25 1.52; Cl5 2.17 -0.82 2.02; Cl6 -2.25 0.37 2.33; Cl7 0.78 2.22 2.41; Si(s) -0.40 0.76 -0.73; Ti(s) 2.15 -0.36 -0.52; Ti(s) 1.17 2.58 0.08; Ti(s) -2.47 -0.57 0.05; Si(s) 0.00 -1.68 -0.28; Ti(s) -1.54 -3.62 -0.57"}, "doubts": ["Some of these results are doubtful; see the notes after them."], "notes_on_the_results": {"doubts": ["In DFT 1 of its 5 starts didn't stay whole, and the lowest of those became TiCl3* + CH2*, so this minimum may be a high and short-lived one, whose energy is no guide to how strongly the face binds it."]}, "run_times": ["a search for a fragment's poses with the learned potential PET-MAD (79 atoms): 553 s on 16 vCPUs (AMD EPYC).", "relaxations with a learned potential, and not DFT (79 atoms): 29 s on one shared H100.", "rev-vdW-DF2 relaxation of a slab, 6 runs (72 to 79 atoms): 31 to 290 s each on 16 vCPUs (AMD EPYC, Intel Xeon).", "rev-vdW-DF2 single point on a slab, with a search for lower electronic states, 4 runs (72 to 79 atoms): 14 to 359 s each on 16 vCPUs (AMD EPYC).", "r²SCAN+rVV10 single point on a slab, with a search for lower electronic states, 2 runs (72 to 79 atoms): 88 to 104 s each on 16 vCPUs (AMD EPYC).", "optB88-vdW single point on a slab, with a search for lower electronic states, 2 runs (72 to 79 atoms): 31 to 65 s each on 16 vCPUs (AMD EPYC, Intel Xeon).", "RPBE single point on a slab, with a search for lower electronic states, 2 runs (72 to 79 atoms): 40 to 46 s each on 16 vCPUs (AMD EPYC, Intel Xeon).", "rev-vdW-DF2 force constants of an adsorbate by finite differences in the DFT code, 2 runs (79 atoms): 155 to 425 s each on 16 vCPUs (AMD EPYC, Intel Xeon)."]}